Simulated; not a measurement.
{"material": "Ta2Si", "structure_type": "CuAl2 type", "space_group": "I4/mcm (140)", "method": "Plane-wave PAW DFT, on a perfect, fully ordered crystal. r²SCAN, PBEsol and RPBE each relaxed it at 0 K within its space group, and searched its primitive cell for a lower electronic or magnetic state. Each keeps its own lattice. The main method is r²SCAN, whose lattice and moments any further method takes, with no such search. Spin–orbit coupling is left out unless it's named. The linearised Boltzmann equation was solved with harmonic phonons and their couplings from density-functional perturbation theory. It leaves out thermal expansion, anharmonicity, defects, and scattering by other electrons or by spins. A mean resistivity is that of the mean conductivity. A mean free path is the Fermi surface's ρλ over the resistivity, unless it's weighted by the current.", "lab_check": "This method missed its lab check. At room temperature the main method differed from the measured phonon-limited resistivities of 10 compounds by a factor of 1.6 on average (7 too low). Studies of one compound can differ by 70%. It differed from 16 less certain values, most of which include defects' resistance, by a factor of 1.9 on average (15 too low).", "conventional_cell_by_method": {"r²SCAN": {"a_A": 6.166, "c_A": 5.0513}, "PBEsol": {"a_A": 6.1338, "c_A": 5.0426}, "RPBE": {"a_A": 6.2225, "c_A": 5.1107}}, "primitive_cell_in_r²SCAN": {"vectors_A": [[-3.083, 3.083, 2.5257], [3.083, -3.083, 2.5257], [3.083, 3.083, -2.5257]], "fractional_sites": [["Ta", 0.1635, 0.3365, 0.5], ["Ta", 0.3365, 0.8365, 0.1729], ["Ta", 0.8365, 0.6635, 0.5], ["Ta", 0.6635, 0.1635, 0.8271], ["Si", 0.75, 0.75, 0.0], ["Si", 0.25, 0.25, 0.0]]}, "by_method": {"r²SCAN": {"resistivity_uohm_cm": {"295 K": {"along a": 42.7, "along c": 27.9, "mean": 36.3}, "373 K": {"along a": 55.4, "along c": 35.9, "mean": 46.9}, "673 K": {"along a": 104.0, "along c": 64.8, "mean": 86.8}}, "at_295_K": {"mean_free_path_nm": {"along a": 4.22, "along c": 5.11}, "current_weighted_mean_free_path_nm": {"along a": 4.75, "along c": 5.81}}, "on_the_0_K_Fermi_surface": {"electron_phonon_coupling": 0.409, "transport_coupling": {"along a": 0.428, "along c": 0.433}, "log_mean_phonon_meV": 15.3, "squared_plasma_energy_eV2": {"along a": 11.2, "along c": 17.1}}}, "PBEsol": {"resistivity_uohm_cm": {"295 K": {"along a": 43.5, "along c": 27.6, "mean": 36.5}, "373 K": {"along a": 56.4, "along c": 35.6, "mean": 47.2}, "673 K": {"along a": 107.0, "along c": 64.9, "mean": 87.8}}, "at_295_K": {"mean_free_path_nm": {"along a": 4.34, "along c": 5.21}, "current_weighted_mean_free_path_nm": {"along a": 4.93, "along c": 6.03}}, "on_the_0_K_Fermi_surface": {"electron_phonon_coupling": 0.353, "transport_coupling": {"along a": 0.37, "along c": 0.376}, "log_mean_phonon_meV": 14.9, "squared_plasma_energy_eV2": {"along a": 9.8, "along c": 15.5}}}, "RPBE": {"resistivity_uohm_cm": {"295 K": {"along a": 45.8, "along c": 30.2, "mean": 39.0}, "373 K": {"along a": 59.5, "along c": 38.8, "mean": 50.5}, "673 K": {"along a": 113.0, "along c": 70.3, "mean": 94.0}}, "at_295_K": {"mean_free_path_nm": {"along a": 4.03, "along c": 4.79}, "current_weighted_mean_free_path_nm": {"along a": 4.52, "along c": 5.45}}, "on_the_0_K_Fermi_surface": {"electron_phonon_coupling": 0.386, "transport_coupling": {"along a": 0.405, "along c": 0.412}, "log_mean_phonon_meV": 14.6, "squared_plasma_energy_eV2": {"along a": 10.1, "along c": 15.2}}}, "r²SCAN with spin–orbit coupling": {"resistivity_uohm_cm": {"295 K": {"along a": 45.2, "along c": 29.2, "mean": 38.3}, "373 K": {"along a": 59.0, "along c": 37.8, "mean": 49.7}, "673 K": {"along a": 115.0, "along c": 71.0, "mean": 95.1}}, "at_295_K": {"mean_free_path_nm": {"along a": 5.75, "along c": 6.62}, "current_weighted_mean_free_path_nm": {"along a": 6.38, "along c": 7.29}}, "on_the_0_K_Fermi_surface": {"electron_phonon_coupling": 0.301, "transport_coupling": {"along a": 0.318, "along c": 0.321}, "log_mean_phonon_meV": 16.1, "squared_plasma_energy_eV2": {"along a": 7.49, "along c": 11.7}}}}, "mean_resistivity_at_295_K": {"range_across_methods_as_percent_of_their_mean": 7.3, "over_copper's_in_the_same_functional": {"r²SCAN": 21.9, "PBEsol": 22.5, "RPBE": 20.9, "r²SCAN with spin–orbit coupling": 23.1}}, "convergence_in_r²SCAN_at_295_K": {"meshes": {"electrons": [16, 16, 16], "phonons": [4, 4, 4], "scattering": [16, 16, 16]}, "compared_with": "only a scattering mesh of half the divisions", "largest_change_of_the_resistivity_along_an_axis_percent": 0.6}, "run_times": ["r²SCAN relaxation of the crystal, with a search for lower electronic states, in the DFT code (6 atoms): 246 s on 16 vCPUs (AMD EPYC).", "PBEsol relaxation of the crystal, with a search for lower electronic states, in the DFT code (6 atoms): 151 s on 32 vCPUs (AMD EPYC).", "RPBE relaxation of the crystal, with a search for lower electronic states, in the DFT code (6 atoms): 161 s on 32 vCPUs (AMD EPYC).", "r²SCAN phonons and phonon-limited resistivity, in the DFT code, 2 runs (6 atoms): 2,058 to 2,203 s each on 32 vCPUs (AMD EPYC).", "PBEsol phonons and phonon-limited resistivity, in the DFT code, 2 runs (6 atoms): 943 to 1,384 s each on 32 vCPUs (AMD EPYC).", "RPBE phonons and phonon-limited resistivity, in the DFT code, 2 runs (6 atoms): 1,183 to 1,454 s each on 32 vCPUs (AMD EPYC).", "phonons and phonon-limited resistivity in the DFT code, with no result as it passed its time limit, 2 runs: 18,004 s each on 32 vCPUs (AMD EPYC).", "r²SCAN with spin–orbit coupling phonons and phonon-limited resistivity, in the DFT code, 2 runs (6 atoms): 549 to 597 s each on one H200."]}